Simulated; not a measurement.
{"formula": "C10H6N2O4Se2", "space_group": "P2_1/c", "property": "electric field gradients and quadrupole couplings", "method": {"name": "r²SCAN+rVV10", "program": "dft", "known_error": "In our tests on 74 crystals, 83 quadrupole couplings of various elements lay typically 10% from the measured ones, and within 25% four times in five, though small ones can be far off."}, "notes": ["The gradients are for atoms at rest. Vzz is the tensor's principal value of largest size. A coupling is the size of eQVzz/h, for the isotope's tabulated quadrupole moment Q (Stone, IAEA, INDC(NDS)-0833, 2021). A site's number counts its element's sites in the structure's order.", "Our tests had no ²H, and no ¹⁴N in a molecule. Where water or a CH₃, NH₃ or NH₄ group turns, a measured coupling is an average, and can be far smaller."], "caution": "The crystal's structure or ground state is in some doubt; see the notes after the results.", "values": {"sites": {"C1": {"Vzz_1e21_V_per_m2": -1.93, "asymmetry": 0.22}, "C2": {"Vzz_1e21_V_per_m2": 3.26, "asymmetry": 0.54}, "C3": {"Vzz_1e21_V_per_m2": -1.83, "asymmetry": 0.03}, "C4": {"Vzz_1e21_V_per_m2": 3.2, "asymmetry": 0.56}, "C5": {"Vzz_1e21_V_per_m2": 3.64, "asymmetry": 0.07}, "H1": {"Vzz_1e21_V_per_m2": 2.75, "asymmetry": 0.07, "isotope": "2H", "quadrupole_coupling_size_MHz": 0.19, "highest_NQR_line_MHz": 0.146}, "H2": {"Vzz_1e21_V_per_m2": 2.8, "asymmetry": 0.07, "isotope": "2H", "quadrupole_coupling_size_MHz": 0.194, "highest_NQR_line_MHz": 0.149}, "H3": {"Vzz_1e21_V_per_m2": 2.72, "asymmetry": 0.07, "isotope": "2H", "quadrupole_coupling_size_MHz": 0.188, "highest_NQR_line_MHz": 0.144}, "O1": {"Vzz_1e21_V_per_m2": -15.1, "asymmetry": 0.06, "isotope": "17O", "quadrupole_coupling_size_MHz": 9.37, "highest_NQR_line_MHz": 2.81}, "O2": {"Vzz_1e21_V_per_m2": -15.2, "asymmetry": 0.04, "isotope": "17O", "quadrupole_coupling_size_MHz": 9.41, "highest_NQR_line_MHz": 2.82}, "N": {"Vzz_1e21_V_per_m2": -7.84, "asymmetry": 0.12, "Vzz_axis": "at 87° to its shortest bond (to C)", "isotope": "14N", "quadrupole_coupling_size_MHz": 3.88, "highest_NQR_line_MHz": 3.02}, "Se": {"Vzz_1e21_V_per_m2": -52.9, "asymmetry": 0.59}}}, "structure": {"cell": {"a": 8.842, "b": 5.138, "c": 14.656, "beta": 123.61}, "sites": [["C", "4e", 0.0361, 0.1825, 0.0915], ["C", "4e", 0.0943, 0.1557, 0.6901], ["C", "4e", 0.1635, 0.0005, 0.1197], ["C", "4e", 0.3069, 0.0304, 0.2389], ["C", "4e", 0.3492, 0.167, 0.8865], ["H", "4e", 0.2492, 0.1437, 0.9073], ["H", "4e", 0.4482, 0.1859, 0.4389], ["H", "4e", 0.4181, -0.0173, 0.8967], ["O", "4e", 0.0147, 0.5286, 0.1961], ["O", "4e", 0.4385, 0.6079, 0.7946], ["N", "4e", 0.2585, 0.2448, 0.2745], ["Se", "4e", 0.1866, 0.7366, 0.0393]], "relaxed_in": "r²SCAN+rVV10", "starting_structure": "a measured one from the Crystallography Open Database"}, "ground_state": {"method": "r²SCAN+rVV10", "program": "dft", "energy_above_hull_meV_per_atom": 301, "magnetic_order": "none"}, "notes_on_the_results": {"notes": ["Among the atoms of N, Vzz lies along 2 different directions.", "By Löwdin's projections, N's p orbital along the axis of Vzz holds 1.55 electrons, and the two across it 1.19 each on average. These counts move charge from anions to cations, so they compare only between sites with like neighbours, and to about 0.03 electron. In our tests such counts followed large changes of a gradient, but not always those of about 10%.", "The remaining notes are on the crystal's structure and ground state.", "Its volume ends 7% smaller than in the measured structure from which it began. The calculation leaves out thermal and zero-point expansion.", "In our tests on crystals of molecules, so narrow a gap in r²SCAN+rVV10 was typically 25 to 40% narrower than HSE06's, which may itself be too narrow."]}, "run_times": {"this_property": ["r²SCAN+rVV10 single point with electric field gradients (48 atoms, 72 k-points): 19 s on 16 vCPUs (AMD EPYC).", "r²SCAN+rVV10 single point (48 atoms, 72 k-points): 19 s on 16 vCPUs (AMD EPYC).", "Together these used 10 vCPU-minutes."]}}